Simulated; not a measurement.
{"property": "cleavage", "host": "Cd", "host_structure": "hcp", "plane": "(0 0 0 1)", "series": ["The cleavage of hcp Cd", "The cleavage of hcp crystals on (0 0 0 1)"], "definition": "The work of separation is the energy to part the crystal at a cut, per unit area, and so is the sum of the two new faces' energies. The rigid one moves the two sides apart with no atom relaxed, and the traction is its slope with the opening. The cut is the one with the lowest relaxed work that was found in the plane's own cell, and the lowest work also counts any wider cell that was searched. Griffith's toughness is the stress intensity at which a sharp mode-I crack on this plane releases the lowest work, by anisotropic elasticity in plane strain. It is given as a range over the directions of the crack's front. It leaves out lattice trapping and plastic flow, so a ductile metal's real toughness is far higher. The z axis is the plane's normal, so a slab's upper face is (0 0 0 1).", "method": "r²SCAN in VASP 6.6.1 (a patched build), on 6 atoms that are 17.4 Å thick, in a cell of 2.96 × 2.96 Å at 60°, with about 12.5 Å of vacuum once they're apart. The learned potential PET-MAD ranked 1 cut of the plane's own cell, and searched the lowest for other forms, in 32 relaxations from shakes and bursts of heat. It searched 1 doubled cell and the 2×2 one likewise, for reconstructions and stepped cuts, in 181 more. r²SCAN then relaxed the starts that are listed, and every value and structure here is DFT's. No atom was added or removed, and a reconstruction of a longer period would be missed. Proposed forms in which a layer peels off, or a whole dense plane of a clean face slides onto other sites, were left out, since in a metastable crystal they begin another phase. The slab's middle, with 2 of its atoms, was held as in the crystal. The rest was relaxed on 225 k-points, and the energy is on 675 k-points, with Methfessel–Paxton smearing of 0.4 eV and, where its faces differ, a dipole correction. A relaxation had that only if the slab has a gap and its two vacuum levels differ by over 1 eV. The closed cell has the same points in the plane, and its cut was opened by lengthening its third vector, with fewer points along that as it opens, which can move the curve's tail by up to 3% of the work. All values are from plane waves to 600 eV and the PAW dataset Cd_GW. Stresses were corrected for the basis's Pulay stress. The clean cells were run without spin. PBEsol, RPBE and r²SCAN+rVV10 repeated the key energies, and the traction at r²SCAN's peak, as single points on its structures, strained to their own lattices, but for r²SCAN+rVV10, which is on r²SCAN's. The other functionals had the starting moments of r²SCAN's magnetic states, and tried no others. Bader's charges are from critic2. Neighbours are listed out to 3.61 Å, or to 1.22 times the nearest one's distance if that is more, and gaps are those on the k-mesh. There is no spin–orbit coupling, zero-point motion or temperature.", "known_errors": "The main method missed its check against published measurements, most of them taken from abstracts or at second hand: Griffith's toughness was off by 64% (1.3 MPa√m) at the median of 12 measured planes of metallic crystals, and too low in 9, as plastic flow adds to the real one, and the order was right in 60% of the pairs whose measurements differ by over 30%. The plane of lowest toughness was one that is seen to cleave most readily in 36 of 47 crystals. In a sample of planes, a finer k-mesh or a thicker slab moved the work by under 1%, but by 3% where a face reconstructs deeply. Single points in a second code, our DFT code, on the same structures gave most works within 2%, and all within about 4%. With dispersion a slab still attracts its images: twice the vacuum raised such functionals' works by up to 0.013 J/m², which is 3% of a layered crystal's. A harder search of the wider cells was then added wherever a wider form competes, except in metallic elements, but such a plane may have a still lower one. The traction is that of the cut of the lowest rigid work, and on the learned potential another cut's peak is over 10% lower in 4% of planes.", "rigid_work_of_separation_J_per_m2": {"r2SCAN": 0.566, "PBEsol": 0.676, "RPBE": 0.272, "r2SCAN+rVV10": 0.935}, "relaxed_work_of_separation_J_per_m2": {"r2SCAN": 0.565, "PBEsol": 0.677, "RPBE": 0.273, "r2SCAN+rVV10": 0.929}, "agreement_on_the_lowest_work": "The methods span 0.656 J/m², or 107% of their mean size.", "peak_traction_GPa": {"r2SCAN": 3.2, "PBEsol": 4.17, "RPBE": 2.03, "r2SCAN+rVV10": 4.3}, "agreement_on_the_traction": "The methods span 2.27 GPa, or 66% of their mean size.", "opening_at_the_peak_r2SCAN_ang": 0.68, "Griffith_toughness_r2SCAN_MPa_sqrt_m": [0.151, 0.151], "stiffness_along_the_normal_r2SCAN_GPa": 41, "cut": {"bonds_broken_in_the_cell": "3 Cd–Cd of 3.37 Å", "outermost_atoms": "1 Cd on both faces", "gap_between_its_atomic_planes_ang": 2.9, "bonds_broken_per_nm2": 39.5, "rigid_work_per_broken_bond_r2SCAN_eV": 0.09}, "perfect_crystal_r2SCAN": {"space_group": "P6_3/mmc (194)", "conventional_cell_to_which_the_indices_refer": {"a_ang": 2.96, "c_ang": 5.804, "gamma": 120.0}, "atoms": [{"element": "Cd", "neighbours_ang": "6 Cd at 2.960, 6 Cd at 3.368", "bader_charge_e": 0.0}]}, "rigid_opening_r2SCAN": {"columns": ["opening_ang", "energy_J_per_m2", "traction_GPa"], "rows": ["0 | 0.0 | 0.01", "0.15 | 0.012 | 1.56", "0.3 | 0.042 | 2.43", "0.45 | 0.083 | 2.96", "0.6 | 0.128 | 3.18", "0.68 | 0.154 | 3.2", "0.8 | 0.192 | 3.15", "1.05 | 0.267 | 2.85", "1.4 | 0.356 | 2.26", "1.9 | 0.446 | 1.44", "2.6 | 0.516 | 0.67", "3.6 | 0.553 | 0.2", "apart | 0.566 | –"]}, "starts_on_the_coarser_mesh_r2SCAN": [{"start": "the rigid cut", "work_J_per_m2": 0.56, "ended": "as the one given"}, {"start": "a shake of the best", "work_J_per_m2": 0.56}], "relaxed_slab_r2SCAN": {"work_function_eV": 3.87, "outermost_atoms_of_either_face": [{"element": "Cd", "depth_ang": 0.0, "moved_outwards_ang": -0.02, "moved_sideways_ang": 0.0, "neighbours_ang": "6 Cd at 2.960, 3 Cd at 3.353", "bader_charge_e": 0.02}], "structure": {"cell_ang": [[2.96, 0.0, 0.0], [1.48, 2.563, 0.0], [0.0, 0.0, 27.0]], "atoms_ang": ["Cd -1.480 -0.854 6.272", "Cd -1.480 0.854 9.157", "Cd -1.480 -0.854 12.054", "Cd -1.480 0.854 14.956", "Cd -1.480 -0.854 17.853", "Cd -1.480 0.854 20.738"]}}, "run_times": ["r²SCAN relaxation of the crystal, in VASP (2 atoms): 548 s on 16 vCPUs (AMD EPYC).", "a search of cuts and their faces on the learned potential PET-MAD (6 atoms): 54 s on 16 vCPUs (AMD EPYC).", "r²SCAN relaxation of a slab, in VASP (6 atoms): 103 s on 16 vCPUs (AMD EPYC).", "r²SCAN relaxation of a slab, from a shake, in VASP (6 atoms): 384 s on 16 vCPUs (AMD EPYC).", "r²SCAN single point of the closed cell, in VASP (6 atoms): 213 s on 16 vCPUs (AMD EPYC).", "r²SCAN single point of a slab, in VASP, 2 runs (6 atoms): 145 to 166 s each on 16 vCPUs (AMD EPYC).", "r²SCAN single point of a partly opened cut, in VASP, 11 runs (6 atoms): 200 to 519 s each on 16 vCPUs (AMD EPYC, Intel Xeon).", "PBEsol relaxation of the crystal, in VASP (2 atoms): 179 s on 16 vCPUs (AMD EPYC).", "PBEsol single point of the closed cell, in VASP (6 atoms): 60 s on 16 vCPUs (AMD EPYC).", "PBEsol single point of a slab, in VASP, 2 runs (6 atoms): 56 to 75 s each on 16 vCPUs (AMD EPYC).", "PBEsol single point of a partly opened cut, in VASP (6 atoms): 96 s on 16 vCPUs (Intel Xeon).", "RPBE relaxation of the crystal, in VASP (2 atoms): 229 s on 16 vCPUs (AMD EPYC).", "RPBE single point of the closed cell, in VASP (6 atoms): 94 s on 16 vCPUs (AMD EPYC).", "RPBE single point of a slab, in VASP, 2 runs (6 atoms): 62 to 111 s each on 16 vCPUs (AMD EPYC).", "RPBE single point of a partly opened cut, in VASP (6 atoms): 113 s on 16 vCPUs (AMD EPYC).", "r²SCAN+rVV10 single point of the closed cell, in VASP (6 atoms): 119 s on 16 vCPUs (AMD EPYC).", "r²SCAN+rVV10 single point of a slab, in VASP, 2 runs (6 atoms): 182 to 249 s each on 16 vCPUs (AMD EPYC).", "r²SCAN+rVV10 single point of a partly opened cut, in VASP (6 atoms): 409 s on 16 vCPUs (AMD EPYC).", "a search of faces in a wider cell on the learned potential PET-MAD, 2 runs (12 to 24 atoms): 99 to 238 s each on 16 vCPUs (AMD EPYC).", "r²SCAN phonons and stiffness of the unstrained crystal, in VASP (36 atoms): 7,316 s on 32 vCPUs (AMD EPYC)."]}